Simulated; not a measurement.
{"formula": "CsRhS2", "space_group": "R-3m", "property": "refractive index and optical absorption", "method": {"name": "r²SCAN by independent particles, moved to HSE06's gap, without excitons, local fields, phonons or spin–orbit coupling", "program": "dft", "known_error": "In our tests on 54 crystals with direct gaps over 1.2 eV, it missed the refractive index measured below the gap by 3% on average, while Abbe numbers were about a quarter too high, and absorption near the edge was often only half the measured."}, "notes": ["The onsets share the error of HSE06's gap. In our tests on 13 compounds of Ru, Rh or Os without moments, to which it gave under 2.3 eV, HSE06's gap was always wider than the measured one, by 0.35 eV on average.", "Coordinates of k are in the reciprocal axes of the conventional cell.", "The remaining notes are on the crystal's structure and ground state.", "The gap in r²SCAN is typically 20 to 30% too narrow, by our tests."], "structure": {"cell": {"a": 3.746, "c": 22.156}, "sites": [["Cs", "3a", 0, 0, 0], ["Rh", "3b", 0, 0, 0.5], ["S", "6c", 0, 0, 0.2168]], "relaxed_in": "r²SCAN", "starting_structure": "a calculated one, made by putting other elements into a structure from the Materials Project or the Crystallography Open Database and relaxing it with the learned potential PET-OMat"}, "values": {"refractive_index_at_long_wavelengths": 2.88, "electronic_permittivity": 8.32, "refractive_index_at_589_nm": 3.37, "refractive_index_at_589_nm_by_polarisation": {"across c": 3.62, "along c": 2.78}, "birefringence_at_long_wavelengths": 0.544, "birefringence_at_589_nm": 0.844, "abbe_number": null, "onset_of_direct_absorption_at_1_per_μm_eV": 2.33, "onset_above_band_gap_eV": 0.2, "onset_of_direct_absorption_at_10_per_μm_eV": 2.58, "direct_absorption_at_589_nm_per_μm": 0, "efficiency_of_an_ideal_solar_cell_0.5_μm_thick_by_direct_absorption_percent": 14.3}, "ground_state": {"method": "r²SCAN", "program": "dft", "energy_above_hull_meV_per_atom": 17, "magnetic_order": "none"}, "notes_on_the_results": {"notes": ["Every transition is moved up by 0.81 eV, which makes the least direct gap 2.30 eV, as in HSE06. The band gap in HSE06 is 2.13 eV, and without phonons nothing is absorbed between the two.", "The transition across r²SCAN's least direct gap, at a point near k = (0.22, 0, 0.83), is weak: its Kane energy 2|p|²/m is 0.23 eV, as a mean over polarisations (0.03 across c and 0.61 along c). The first transition at that point whose mean Kane energy is 1 eV or more lies 0.37 eV higher.", "The polarisations' onsets lie close together: their spread, from where one reaches 1 per μm to where all do, is 0.07 eV.", "Up to 9 eV, the mean ε₂, smoothed by 0.1 eV, has peaks of 14 at 3.3 eV, 6.9 at 5.9 eV and 6.8 at 7.2 eV.", "The mean index rises by 0.7124 from 656 to 486 nm, for an Abbe number of 3.3, which doesn't count, since the crystal absorbs at or near those wavelengths.", "Sunlight (AM1.5G) offers 11.9 mA/cm² above the band gap of 2.13 eV, of which a film 500 nm thick on a mirror, with no reflection at its front, absorbs 8.5 by direct transitions. With only the radiative loss of a perfect absorber with that gap, a film's efficiency would be 14.3%."]}, "run_times": {"this_property": ["HSE06 single point with band energies (4 atoms, 196 k-points, bands at 6 k-points): 18 s on 16 vCPUs (Intel Xeon).", "r²SCAN single point with independent-particle optics (4 atoms, 242 k-points, 121-point k-mesh for the optics, 42 bands, k·p interpolation between the k-points): 18 s on 4 vCPUs (Intel Xeon).", "r²SCAN single point with independent-particle optics (4 atoms, 242 k-points, 1 k-point for the optics, 12 empty bands): 7 s on 4 vCPUs (Intel Xeon).", "Together these used 6.5 vCPU-minutes."]}}